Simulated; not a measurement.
{"material": "amorphous Si₀.₉Sr₀.₁O₁.₉ on GaN", "family": "amorphous insulators on GaN and silicon carbide", "design": {"channel": "GaN", "host": "Si", "guest": "Sr", "share": 0.1, "nitrogen": 0}, "what": "one periodic stack of amorphous Si₀.₉Sr₀.₁O₁.₉ and GaN(0001), with two interfaces", "formula": "Ga120Sr4H18N120O87Si37", "method": "Quenched from the melt with the learned potential PET-MAD, and partly relaxed in r²SCAN with the channel's inner planes held. The barriers use this stack's line-up, HSE06 edges for the channel, and dielectric-dependent PBE0 edges for the vibrating glass. The channel is two mirrored halves, whose backs are capped with hydrogen and face each other across a gap.", "check_against_measurements": {"summary": "Barriers for holes were compared with 18 photoemission values from three groups, mostly of simple oxides on GaN. A change of insulator within one group's values was 0.63 eV off, against 1.03 eV for predicting no change, but among the metal oxides alone it was hardly better than predicting no change. Barriers for electrons failed the same check (1.6 eV off, no better than no change), and oxynitrides, the interface's own dipole and the other properties are unchecked.", "properties": {"barrier for holes": {"bar": "missed, with an error in a change of 0.63 eV, where 0.5 was allowed and predicting no change gives 1.03", "least_change_taken_as_resolved": "0.65 eV"}}, "failed": {"barrier for electrons": "an error in a change of 1.63 eV, against a bar of 0.50 and 1.60 for predicting no change"}}, "known_limit": "Against 12 measured cases on GaN and SiC, ten of this method's conduction edges were within about 0.8 eV, as often high as low. MgO's was about 3 eV too low, and that of an oxide of Al and Ti 1.5 eV too high. So a change in the barrier for electrons between insulators was no better than predicting none.", "caveats": ["By our own rule, a cell is partly crystallised if its cations' strongest Bragg peak is over half a perfect crystal's. Glassy ones have 0.15 to 0.4 of it, and some lie between.", "The hybrid's gaps of these glasses can miss those of real films by about 2 eV either way. Silica's is 9.9 eV against a measured 8.9 (Afanas'ev and Stesmans, 2000), and MgO's barriers on GaN are 2.3 eV for holes and 0.1 for electrons, against a measured 1.2 and 2.8 (Supardan and colleagues, 2019)."], "against_photoemission": "This very pair wasn't compared. In the check's SiO₂ on GaN, the barrier for holes is within 0.1 eV of the median of 2 series of measurements (whose values span 1.2 eV). This design may miss by another amount.", "quench_ps": 13.8, "partly_crystallised": false, "strongest_bragg_peak_of_the_cations": 0.34, "barriers_ev": {"electrons": 4.434, "holes": 0.932}, "r2scan_gap_at_one_k_point_ev": 0.565, "largest_force_left_ev_angstrom": 0.068, "structure_from_learned_potential": {"lattice_angstrom": [[9.567, 5.524, 0.0], [-9.567, 5.524, 0.0], [0.0, 0.0, 47.833]], "sites_fractional": [["Ga", 0.9959, 0.4984, 0.5878], ["Ga", 0.1663, 0.8343, 0.5802], ["Ga", 0.9983, 0.0034, 0.586], ["Ga", 0.1652, 0.3334, 0.5849], ["Ga", 0.3312, 0.6632, 0.585], ["Ga", 0.3396, 0.17, 0.5875], ["Ga", 0.5009, 0.4954, 0.5835], ["Ga", 0.6541, 0.8225, 0.5867], ["Ga", 0.5051, 0.0025, 0.5871], ["Ga", 0.6687, 0.3306, 0.5872], ["Ga", 0.8311, 0.6657, 0.5867], ["Ga", 0.8288, 0.1628, 0.5841], ["N", 0.1648, 0.6657, 0.5733], ["N", 0.3351, 0.9995, 0.5736], ["N", 0.1711, 0.1686, 0.5736], ["N", 0.3301, 0.4978, 0.5717], ["N", 0.4927, 0.8317, 0.5725], ["N", 0.5045, 0.331, 0.5723], ["N", 0.6673, 0.6651, 0.572], ["N", 0.8246, 0.992, 0.5735], ["N", 0.6665, 0.1658, 0.5713], ["N", 0.8342, 0.5008, 0.5736], ["N", 0.0002, 0.8369, 0.5735], ["N", 0.9967, 0.3318, 0.5728], ["Ga", 0.1664, 0.665, 0.5316], ["Ga", 0.3357, 0.0016, 0.5319], ["Ga", 0.1682, 0.1673, 0.5324], ["Ga", 0.333, 0.4997, 0.5314], ["Ga", 0.4995, 0.8337, 0.5321], ["Ga", 0.5013, 0.3328, 0.532], ["Ga", 0.6672, 0.6669, 0.5318], ["Ga", 0.8313, 0.9984, 0.5323], ["Ga", 0.6666, 0.167, 0.5315], ["Ga", 0.833, 0.4996, 0.5328], ["Ga", 0.9983, 0.8335, 0.5317], ["Ga", 0.9993, 0.3334, 0.532], ["N", 0.0, 0.5, 0.5189], ["N", 0.1667, 0.8333, 0.5189], ["N", 0.0, 0.0, 0.5189], ["N", 0.1667, 0.3333, 0.5189], ["N", 0.3333, 0.6667, 0.5189], ["N", 0.3333, 0.1667, 0.5189], ["N", 0.5, 0.5, 0.5189], ["N", 0.6667, 0.8333, 0.5189], ["N", 0.5, 0.0, 0.5189], ["N", 0.6667, 0.3333, 0.5189], ["N", 0.8333, 0.6667, 0.5189], ["N", 0.8333, 0.1667, 0.5189], ["Ga", 0.0, 0.5, 0.478], ["Ga", 0.1667, 0.8333, 0.478], ["Ga", 0.0, 0.0, 0.478], ["Ga", 0.1667, 0.3333, 0.478], ["Ga", 0.3333, 0.6667, 0.478], ["Ga", 0.3333, 0.1667, 0.478], ["Ga", 0.5, 0.5, 0.478], ["Ga", 0.6667, 0.8333, 0.478], ["Ga", 0.5, 0.0, 0.478], ["Ga", 0.6667, 0.3333, 0.478], ["Ga", 0.8333, 0.6667, 0.478], ["Ga", 0.8333, 0.1667, 0.478], ["N", 0.1667, 0.6667, 0.4646], ["N", 0.3333, 1.0, 0.4646], ["N", 0.1667, 0.1667, 0.4646], ["N", 0.3333, 0.5, 0.4646], ["N", 0.5, 0.8333, 0.4646], ["N", 0.5, 0.3333, 0.4646], ["N", 0.6667, 0.6667, 0.4646], ["N", 0.8333, 1.0, 0.4646], ["N", 0.6667, 0.1667, 0.4646], ["N", 0.8333, 0.5, 0.4646], ["N", 0.0, 0.8333, 0.4646], ["N", 1.0, 0.3333, 0.4646], ["Ga", 0.1667, 0.6667, 0.4237], ["Ga", 0.3333, 1.0, 0.4237], ["Ga", 0.1667, 0.1667, 0.4237], ["Ga", 0.3333, 0.5, 0.4237], ["Ga", 0.5, 0.8333, 0.4237], ["Ga", 0.5, 0.3333, 0.4237], ["Ga", 0.6667, 0.6667, 0.4237], ["Ga", 0.8333, 1.0, 0.4237], ["Ga", 0.6667, 0.1667, 0.4237], ["Ga", 0.8333, 0.5, 0.4237], ["Ga", 0.0, 0.8333, 0.4237], ["Ga", 1.0, 0.3333, 0.4237], ["N", 0.0, 0.5, 0.4103], ["N", 0.1667, 0.8333, 0.4103], ["N", 0.0, 0.0, 0.4103], ["N", 0.1667, 0.3333, 0.4103], ["N", 0.3333, 0.6667, 0.4103], ["N", 0.3333, 0.1667, 0.4103], ["N", 0.5, 0.5, 0.4103], ["N", 0.6667, 0.8333, 0.4103], ["N", 0.5, 0.0, 0.4103], ["N", 0.6667, 0.3333, 0.4103], ["N", 0.8333, 0.6667, 0.4103], ["N", 0.8333, 0.1667, 0.4103], ["Ga", 0.0, 0.5, 0.3694], ["Ga", 0.1667, 0.8333, 0.3694], ["Ga", 0.0, 0.0, 0.3694], ["Ga", 0.1667, 0.3333, 0.3694], ["Ga", 0.3333, 0.6667, 0.3694], ["Ga", 0.3333, 0.1667, 0.3694], ["Ga", 0.5, 0.5, 0.3694], ["Ga", 0.6667, 0.8333, 0.3694], ["Ga", 0.5, 0.0, 0.3694], ["Ga", 0.6667, 0.3333, 0.3694], ["Ga", 0.8333, 0.6667, 0.3694], ["Ga", 0.8333, 0.1667, 0.3694], ["N", 0.1667, 0.6667, 0.356], ["N", 0.3333, 1.0, 0.356], ["N", 0.1667, 0.1667, 0.356], ["N", 0.3333, 0.5, 0.356], ["N", 0.5, 0.8333, 0.356], ["N", 0.5, 0.3333, 0.356], ["N", 0.6667, 0.6667, 0.356], ["N", 0.8333, 1.0, 0.356], ["N", 0.6667, 0.1667, 0.356], ["N", 0.8333, 0.5, 0.356], ["N", 0.0, 0.8333, 0.356], ["N", 1.0, 0.3333, 0.356], ["H", 0.3333, 1.0, 0.3347], ["H", 0.1667, 0.1667, 0.3347], ["H", 0.3333, 0.5, 0.3347], ["H", 0.5, 0.8333, 0.3347], ["H", 0.6667, 0.6667, 0.3347], ["H", 0.6667, 0.1667, 0.3347], ["H", 0.8333, 0.5, 0.3347], ["H", 0.0, 0.8333, 0.3347], ["H", 1.0, 0.3333, 0.3347], ["Ga", 0.9937, 0.4944, 0.0002], ["Ga", 0.1655, 0.8358, 1.0], ["Ga", 0.9997, 0.9959, 0.0013], ["Ga", 0.1663, 0.3322, 0.0013], ["Ga", 0.3257, 0.6578, 0.9999], ["Ga", 0.335, 0.1665, 0.0051], ["Ga", 0.5036, 0.5043, 0.0033], ["Ga", 0.6732, 0.8339, 0.9986], ["Ga", 0.5069, 0.9987, 0.9966], ["Ga", 0.6651, 0.3258, 0.997], ["Ga", 0.8372, 0.6664, 0.0003], ["Ga", 0.8384, 0.1666, 0.9984], ["N", 0.1625, 0.6656, 0.0127], ["N", 0.3404, 0.0005, 0.0121], ["N", 0.1682, 0.1649, 0.0136], ["N", 0.3331, 0.4986, 0.0149], ["N", 0.4984, 0.8282, 0.0106], ["N", 0.5024, 0.3329, 0.013], ["N", 0.6731, 0.671, 0.014], ["N", 0.8336, 0.9995, 0.0142], ["N", 0.6688, 0.1632, 0.012], ["N", 0.8252, 0.4925, 0.0131], ["N", 0.0012, 0.8331, 0.0152], ["N", 0.9998, 0.331, 0.0141], ["Ga", 0.1656, 0.6661, 0.0538], ["Ga", 0.3347, 0.9985, 0.0542], ["Ga", 0.1656, 0.1663, 0.0549], ["Ga", 0.3329, 0.5001, 0.055], ["Ga", 0.5004, 0.8329, 0.0529], ["Ga", 0.5023, 0.3342, 0.0546], ["Ga", 0.6692, 0.6691, 0.0544], ["Ga", 0.8329, 0.0002, 0.0542], ["Ga", 0.6675, 0.1664, 0.0531], ["Ga", 0.8317, 0.4986, 0.0537], ["Ga", 0.9998, 0.8331, 0.0548], ["Ga", 0.999, 0.3325, 0.0543], ["N", 0.0, 0.5, 0.0677], ["N", 0.1667, 0.8333, 0.0677], ["N", 0.0, 0.0, 0.0677], ["N", 0.1667, 0.3333, 0.0677], ["N", 0.3333, 0.6667, 0.0677], ["N", 0.3333, 0.1667, 0.0677], ["N", 0.5, 0.5, 0.0677], ["N", 0.6667, 0.8333, 0.0677], ["N", 0.5, 0.0, 0.0677], ["N", 0.6667, 0.3333, 0.0677], ["N", 0.8333, 0.6667, 0.0677], ["N", 0.8333, 0.1667, 0.0677], ["Ga", 0.0, 0.5, 0.1086], ["Ga", 0.1667, 0.8333, 0.1086], ["Ga", 0.0, 0.0, 0.1086], ["Ga", 0.1667, 0.3333, 0.1086], ["Ga", 0.3333, 0.6667, 0.1086], ["Ga", 0.3333, 0.1667, 0.1086], ["Ga", 0.5, 0.5, 0.1086], ["Ga", 0.6667, 0.8333, 0.1086], ["Ga", 0.5, 0.0, 0.1086], ["Ga", 0.6667, 0.3333, 0.1086], ["Ga", 0.8333, 0.6667, 0.1086], ["Ga", 0.8333, 0.1667, 0.1086], ["N", 0.1667, 0.6667, 0.122], ["N", 0.3333, 1.0, 0.122], ["N", 0.1667, 0.1667, 0.122], ["N", 0.3333, 0.5, 0.122], ["N", 0.5, 0.8333, 0.122], ["N", 0.5, 0.3333, 0.122], ["N", 0.6667, 0.6667, 0.122], ["N", 0.8333, 1.0, 0.122], ["N", 0.6667, 0.1667, 0.122], ["N", 0.8333, 0.5, 0.122], ["N", 0.0, 0.8333, 0.122], ["N", 1.0, 0.3333, 0.122], ["Ga", 0.1667, 0.6667, 0.1629], ["Ga", 0.3333, 1.0, 0.1629], ["Ga", 0.1667, 0.1667, 0.1629], ["Ga", 0.3333, 0.5, 0.1629], ["Ga", 0.5, 0.8333, 0.1629], ["Ga", 0.5, 0.3333, 0.1629], ["Ga", 0.6667, 0.6667, 0.1629], ["Ga", 0.8333, 1.0, 0.1629], ["Ga", 0.6667, 0.1667, 0.1629], ["Ga", 0.8333, 0.5, 0.1629], ["Ga", 0.0, 0.8333, 0.1629], ["Ga", 1.0, 0.3333, 0.1629], ["N", 0.0, 0.5, 0.1763], ["N", 0.1667, 0.8333, 0.1763], ["N", 0.0, 0.0, 0.1763], ["N", 0.1667, 0.3333, 0.1763], ["N", 0.3333, 0.6667, 0.1763], ["N", 0.3333, 0.1667, 0.1763], ["N", 0.5, 0.5, 0.1763], ["N", 0.6667, 0.8333, 0.1763], ["N", 0.5, 0.0, 0.1763], ["N", 0.6667, 0.3333, 0.1763], ["N", 0.8333, 0.6667, 0.1763], ["N", 0.8333, 0.1667, 0.1763], ["Ga", 0.0, 0.5, 0.2172], ["Ga", 0.1667, 0.8333, 0.2172], ["Ga", 0.0, 0.0, 0.2172], ["Ga", 0.1667, 0.3333, 0.2172], ["Ga", 0.3333, 0.6667, 0.2172], ["Ga", 0.3333, 0.1667, 0.2172], ["Ga", 0.5, 0.5, 0.2172], ["Ga", 0.6667, 0.8333, 0.2172], ["Ga", 0.5, 0.0, 0.2172], ["Ga", 0.6667, 0.3333, 0.2172], ["Ga", 0.8333, 0.6667, 0.2172], ["Ga", 0.8333, 0.1667, 0.2172], ["N", 0.1667, 0.6667, 0.2306], ["N", 0.3333, 1.0, 0.2306], ["N", 0.1667, 0.1667, 0.2306], ["N", 0.3333, 0.5, 0.2306], ["N", 0.5, 0.8333, 0.2306], ["N", 0.5, 0.3333, 0.2306], ["N", 0.6667, 0.6667, 0.2306], ["N", 0.8333, 1.0, 0.2306], ["N", 0.6667, 0.1667, 0.2306], ["N", 0.8333, 0.5, 0.2306], ["N", 0.0, 0.8333, 0.2306], ["N", 1.0, 0.3333, 0.2306], ["H", 0.3333, 1.0, 0.2519], ["H", 0.1667, 0.1667, 0.2519], ["H", 0.3333, 0.5, 0.2519], ["H", 0.5, 0.8333, 0.2519], ["H", 0.6667, 0.6667, 0.2519], ["H", 0.6667, 0.1667, 0.2519], ["H", 0.8333, 0.5, 0.2519], ["H", 0.0, 0.8333, 0.2519], ["H", 1.0, 0.3333, 0.2519], ["Si", 0.4945, 0.3016, 0.7966], ["O", 0.7094, 0.3611, 0.7065], ["O", 0.1231, 0.8305, 0.7072], ["Si", 0.751, 0.3159, 0.8927], ["O", 0.3075, 0.5996, 0.6253], ["O", 0.426, 0.5398, 0.776], ["O", 0.6822, 0.7026, 0.7966], ["O", 0.5658, 0.0263, 0.6231], ["O", 0.4626, 0.6306, 0.8297], ["Si", 0.5981, 0.658, 0.6862], ["O", 0.5217, 0.7646, 0.8823], ["O", 0.0483, 0.7375, 0.8548], ["Si", 0.9476, 0.14, 0.8013], ["Si", 0.165, 0.4713, 0.709], ["Si", 0.4444, 0.7527, 0.7213], ["Si", 0.5154, 0.5747, 0.8029], ["O", 0.1105, 0.4596, 0.9218], ["O", 0.7107, 0.3092, 0.623], ["O", 0.7097, 0.8006, 0.8479], ["Si", 0.5246, 0.0519, 0.8058], ["Si", 0.9114, 0.2647, 0.7481], ["O", 0.6614, 0.1701, 0.9109], ["Si", 0.355, 0.1562, 0.655], ["O", 0.9855, 0.9399, 0.8722], ["O", 0.9259, 0.8269, 0.8219], ["O", 0.5892, 0.4778, 0.9183], ["O", 0.6072, 0.5323, 0.7019], ["O", 0.6039, 0.0874, 0.7756], ["O", 0.4685, 0.48, 0.6206], ["O", 0.9493, 0.4426, 0.9641], ["O", 0.8375, 0.6152, 0.7312], ["O", 0.3626, 0.9292, 0.7986], ["O", 0.0073, 0.1812, 0.6704], ["Si", 0.3268, 0.1804, 0.9163], ["O", 0.5869, 0.0079, 0.8307], ["O", 0.2625, 0.2323, 0.6592], ["O", 0.3237, 0.2088, 0.7936], ["O", 0.1548, 0.8747, 0.9635], ["O", 0.8336, 0.2856, 0.8672], ["Si", 0.8538, 0.7105, 0.6563], ["O", 0.1887, 0.0011, 0.8356], ["O", 0.1622, 0.0919, 0.9112], ["O", 0.26, 0.9924, 0.6634], ["O", 0.5266, 0.5412, 0.9664], ["O", 0.1258, 0.0655, 0.6997], ["O", 0.2115, 0.7829, 0.754], ["O", 0.1098, 0.7016, 0.8037], ["Si", 0.1879, 0.073, 0.8054], ["O", 0.7291, 0.7402, 0.6656], ["Si", 0.6118, 0.0447, 0.7439], ["Si", 0.5481, 0.4182, 0.8866], ["O", 0.2276, 0.3474, 0.7037], ["Si", 0.0039, 0.9692, 0.9058], ["O", 0.9783, 0.8278, 0.9193], ["O", 0.7041, 0.8633, 0.9593], ["O", 0.4084, 0.0955, 0.9225], ["O", 0.3624, 0.5001, 0.9249], ["O", 0.8473, 0.679, 0.6236], ["Si", 0.1932, 0.7479, 0.7207], ["O", 0.1163, 0.3323, 0.6252], ["O", 0.1734, 0.3423, 0.9637], ["O", 0.8818, 0.006, 0.9158], ["Sr", 0.4892, 0.7748, 0.9312], ["Si", 0.6877, 0.1672, 0.6373], ["O", 0.3963, 0.1678, 0.6226], ["O", 0.5402, 0.0967, 0.7196], ["Si", 0.7591, 0.5265, 0.7052], ["O", 0.1068, 0.5838, 0.715], ["O", 0.8372, 0.5811, 0.6748], ["Si", 0.9875, 0.1735, 0.6376], ["Sr", 0.8107, 0.5233, 0.7755], ["Si", 0.2116, 0.842, 0.7846], ["Si", 0.5553, 0.1384, 0.9392], ["O", 0.7746, 0.1257, 0.7343], ["O", 0.8785, 0.6739, 0.9636], ["O", 0.0282, 0.3374, 0.7237], ["O", 0.8388, 0.1384, 0.9604], ["O", 0.6846, 0.1642, 0.6707], ["O", 0.1455, 0.9458, 0.7829], ["Sr", 0.4098, 0.4013, 0.7392], ["Si", 0.931, 0.3724, 0.84], ["O", 0.8398, 0.1664, 0.6264], ["O", 0.3645, 0.2795, 0.9441], ["O", 0.8809, 0.3677, 0.765], ["O", 0.3469, 0.8054, 0.706], ["O", 0.292, 0.6237, 0.9616], ["O", 0.5209, 0.9976, 0.9568], ["Si", 0.55, 0.6803, 0.8587], ["O", 0.5617, 0.3486, 0.7664], ["O", 0.4569, 0.5932, 0.6672], ["O", 0.0871, 0.5111, 0.8466], ["O", 0.5343, 0.2013, 0.8142], ["Si", 0.7814, 0.8288, 0.8171], ["O", 0.6551, 0.3664, 0.877], ["Si", 0.1497, 0.4896, 0.6402], ["O", 0.0419, 0.5233, 0.6249], ["Si", 0.9945, 0.4985, 0.933], ["O", 0.069, 0.6651, 0.9306], ["O", 0.485, 0.2214, 0.6766], ["O", 0.8847, 0.4823, 0.8259], ["Si", 0.0191, 0.7644, 0.9457], ["O", 0.8153, 0.9831, 0.8072], ["O", 0.8637, 0.4351, 0.9119], ["Si", 0.0437, 0.6222, 0.833], ["Si", 0.1249, 0.9331, 0.684], ["O", 0.6116, 0.2696, 0.96], ["O", 0.9957, 0.8537, 0.663], ["O", 0.5259, 0.8731, 0.745], ["Si", 0.227, 0.4749, 0.9441], ["O", 0.5563, 0.543, 0.8687], ["O", 0.1557, 0.4831, 0.6728], ["O", 0.5368, 0.4444, 0.8143], ["O", 0.5752, 0.7578, 0.6208], ["Si", 0.1553, 0.2099, 0.685], ["Si", 0.0395, 0.8781, 0.8474], ["Si", 0.852, 0.0061, 0.9505], ["O", 0.9325, 0.2499, 0.8223], ["Si", 0.6047, 0.2086, 0.6944], ["O", 0.5819, 0.7647, 0.7062], ["Si", 0.4653, 0.6108, 0.6342], ["Si", 0.4641, 0.4477, 0.9396], ["O", 0.0798, 0.1277, 0.811], ["Sr", 0.7127, 0.0105, 0.8672], ["O", 0.3314, 0.5813, 0.7232], ["O", 0.9841, 0.0022, 0.9637], ["O", 0.9712, 0.1878, 0.7696], ["O", 0.0013, 0.0543, 0.6222], ["O", 0.3928, 0.28, 0.8888]]}, "structure_after_r2scan": {"lattice_angstrom": [[9.567, 5.524, 0.0], [-9.567, 5.524, 0.0], [0.0, 0.0, 47.833]], "sites_fractional": [["Ga", 0.9954, 0.4987, 0.5881], ["Ga", 0.1661, 0.8347, 0.5806], ["Ga", 0.9974, 0.0037, 0.5869], ["Ga", 0.1644, 0.3336, 0.5855], ["Ga", 0.3304, 0.6633, 0.5855], ["Ga", 0.3375, 0.1693, 0.5879], ["Ga", 0.4997, 0.4955, 0.5845], ["Ga", 0.6537, 0.8225, 0.5874], ["Ga", 0.5049, 0.0026, 0.5876], ["Ga", 0.668, 0.331, 0.5876], ["Ga", 0.83, 0.6666, 0.5879], ["Ga", 0.8286, 0.1634, 0.5848], ["N", 0.1644, 0.6658, 0.5733], ["N", 0.3354, 0.0001, 0.5737], ["N", 0.1697, 0.1689, 0.5738], ["N", 0.3293, 0.4978, 0.5721], ["N", 0.4925, 0.8318, 0.5728], ["N", 0.5032, 0.3311, 0.5728], ["N", 0.6662, 0.6649, 0.5724], ["N", 0.8241, 0.9926, 0.5739], ["N", 0.6669, 0.1663, 0.5716], ["N", 0.8336, 0.502, 0.5741], ["N", 0.9995, 0.8373, 0.5739], ["N", 0.9963, 0.332, 0.573], ["Ga", 0.1664, 0.6651, 0.5318], ["Ga", 0.3359, 0.0018, 0.5322], ["Ga", 0.1679, 0.1674, 0.5327], ["Ga", 0.3328, 0.4994, 0.5317], ["Ga", 0.4994, 0.8338, 0.5324], ["Ga", 0.5012, 0.3331, 0.5324], ["Ga", 0.667, 0.6669, 0.5323], ["Ga", 0.8311, 0.9984, 0.5327], ["Ga", 0.6667, 0.167, 0.5318], ["Ga", 0.8329, 0.5, 0.5331], ["Ga", 0.998, 0.8336, 0.5321], ["Ga", 0.9993, 0.3334, 0.5322], ["N", 0.0, 0.5, 0.5189], ["N", 0.1667, 0.8333, 0.5189], ["N", 0.0, 0.0, 0.5189], ["N", 0.1667, 0.3333, 0.5189], ["N", 0.3333, 0.6667, 0.5189], ["N", 0.3333, 0.1667, 0.5189], ["N", 0.5, 0.5, 0.5189], ["N", 0.6667, 0.8333, 0.5189], ["N", 0.5, 0.0, 0.5189], ["N", 0.6667, 0.3333, 0.5189], ["N", 0.8333, 0.6667, 0.5189], ["N", 0.8333, 0.1667, 0.5189], ["Ga", 0.0, 0.5, 0.478], ["Ga", 0.1667, 0.8333, 0.478], ["Ga", 0.0, 0.0, 0.478], ["Ga", 0.1667, 0.3333, 0.478], ["Ga", 0.3333, 0.6667, 0.478], ["Ga", 0.3333, 0.1667, 0.478], ["Ga", 0.5, 0.5, 0.478], ["Ga", 0.6667, 0.8333, 0.478], ["Ga", 0.5, 0.0, 0.478], ["Ga", 0.6667, 0.3333, 0.478], ["Ga", 0.8333, 0.6667, 0.478], ["Ga", 0.8333, 0.1667, 0.478], ["N", 0.1667, 0.6667, 0.4646], ["N", 0.3333, 1.0, 0.4646], ["N", 0.1667, 0.1667, 0.4646], ["N", 0.3333, 0.5, 0.4646], ["N", 0.5, 0.8333, 0.4646], ["N", 0.5, 0.3333, 0.4646], ["N", 0.6667, 0.6667, 0.4646], ["N", 0.8333, 1.0, 0.4646], ["N", 0.6667, 0.1667, 0.4646], ["N", 0.8333, 0.5, 0.4646], ["N", 0.0, 0.8333, 0.4646], ["N", 1.0, 0.3333, 0.4646], ["Ga", 0.1667, 0.6667, 0.4237], ["Ga", 0.3333, 1.0, 0.4237], ["Ga", 0.1667, 0.1667, 0.4237], ["Ga", 0.3333, 0.5, 0.4237], ["Ga", 0.5, 0.8333, 0.4237], ["Ga", 0.5, 0.3333, 0.4237], ["Ga", 0.6667, 0.6667, 0.4237], ["Ga", 0.8333, 1.0, 0.4237], ["Ga", 0.6667, 0.1667, 0.4237], ["Ga", 0.8333, 0.5, 0.4237], ["Ga", 0.0, 0.8333, 0.4237], ["Ga", 1.0, 0.3333, 0.4237], ["N", 0.0, 0.5, 0.4103], ["N", 0.1667, 0.8333, 0.4103], ["N", 0.0, 0.0, 0.4103], ["N", 0.1667, 0.3333, 0.4103], ["N", 0.3333, 0.6667, 0.4103], ["N", 0.3333, 0.1667, 0.4103], ["N", 0.5, 0.5, 0.4103], ["N", 0.6667, 0.8333, 0.4103], ["N", 0.5, 0.0, 0.4103], ["N", 0.6667, 0.3333, 0.4103], ["N", 0.8333, 0.6667, 0.4103], ["N", 0.8333, 0.1667, 0.4103], ["Ga", 0.0, 0.5, 0.3694], ["Ga", 0.1667, 0.8333, 0.3694], ["Ga", 0.0, 0.0, 0.3694], ["Ga", 0.1667, 0.3333, 0.3694], ["Ga", 0.3333, 0.6667, 0.3694], ["Ga", 0.3333, 0.1667, 0.3694], ["Ga", 0.5, 0.5, 0.3694], ["Ga", 0.6667, 0.8333, 0.3694], ["Ga", 0.5, 0.0, 0.3694], ["Ga", 0.6667, 0.3333, 0.3694], ["Ga", 0.8333, 0.6667, 0.3694], ["Ga", 0.8333, 0.1667, 0.3694], ["N", 0.1667, 0.6667, 0.356], ["N", 0.3333, 1.0, 0.356], ["N", 0.1667, 0.1667, 0.356], ["N", 0.3333, 0.5, 0.356], ["N", 0.5, 0.8333, 0.356], ["N", 0.5, 0.3333, 0.356], ["N", 0.6667, 0.6667, 0.356], ["N", 0.8333, 1.0, 0.356], ["N", 0.6667, 0.1667, 0.356], ["N", 0.8333, 0.5, 0.356], ["N", 0.0, 0.8333, 0.356], ["N", 1.0, 0.3333, 0.356], ["H", 0.3333, 1.0, 0.3347], ["H", 0.1667, 0.1667, 0.3347], ["H", 0.3333, 0.5, 0.3347], ["H", 0.5, 0.8333, 0.3347], ["H", 0.6667, 0.6667, 0.3347], ["H", 0.6667, 0.1667, 0.3347], ["H", 0.8333, 0.5, 0.3347], ["H", 0.0, 0.8333, 0.3347], ["H", 1.0, 0.3333, 0.3347], ["Ga", 0.9948, 0.4968, 0.0004], ["Ga", 0.1665, 0.8383, 0.0003], ["Ga", 0.0007, 0.9985, 0.0015], ["Ga", 0.1674, 0.3351, 0.0012], ["Ga", 0.3265, 0.6603, 0.0001], ["Ga", 0.3358, 0.1691, 0.0043], ["Ga", 0.5043, 0.5067, 0.0036], ["Ga", 0.6747, 0.8366, 0.9987], ["Ga", 0.5072, 0.0022, 0.9969], ["Ga", 0.6658, 0.3287, 0.9972], ["Ga", 0.8389, 0.6688, 0.0003], ["Ga", 0.8391, 0.1689, 0.9985], ["N", 0.1634, 0.6679, 0.0129], ["N", 0.3412, 0.0033, 0.0124], ["N", 0.1694, 0.1678, 0.0136], ["N", 0.334, 0.5011, 0.0151], ["N", 0.4998, 0.8312, 0.0106], ["N", 0.503, 0.3353, 0.0132], ["N", 0.6748, 0.6736, 0.0141], ["N", 0.8345, 0.002, 0.0144], ["N", 0.6698, 0.166, 0.0122], ["N", 0.8264, 0.4949, 0.0132], ["N", 0.0024, 0.8358, 0.0154], ["N", 0.0007, 0.3331, 0.0142], ["Ga", 0.1656, 0.6664, 0.0538], ["Ga", 0.3348, 0.9993, 0.0541], ["Ga", 0.1659, 0.1667, 0.0547], ["Ga", 0.3328, 0.5003, 0.055], ["Ga", 0.5006, 0.8333, 0.0529], ["Ga", 0.5021, 0.3343, 0.0545], ["Ga", 0.6696, 0.6696, 0.0544], ["Ga", 0.8329, 0.0005, 0.0542], ["Ga", 0.6677, 0.1668, 0.0531], ["Ga", 0.8318, 0.499, 0.0537], ["Ga", 0.9998, 0.8334, 0.0549], ["Ga", 0.9991, 0.3326, 0.0542], ["N", 0.0, 0.5, 0.0677], ["N", 0.1667, 0.8333, 0.0677], ["N", 0.0, 0.0, 0.0677], ["N", 0.1667, 0.3333, 0.0677], ["N", 0.3333, 0.6667, 0.0677], ["N", 0.3333, 0.1667, 0.0677], ["N", 0.5, 0.5, 0.0677], ["N", 0.6667, 0.8333, 0.0677], ["N", 0.5, 0.0, 0.0677], ["N", 0.6667, 0.3333, 0.0677], ["N", 0.8333, 0.6667, 0.0677], ["N", 0.8333, 0.1667, 0.0677], ["Ga", 0.0, 0.5, 0.1086], ["Ga", 0.1667, 0.8333, 0.1086], ["Ga", 0.0, 0.0, 0.1086], ["Ga", 0.1667, 0.3333, 0.1086], ["Ga", 0.3333, 0.6667, 0.1086], ["Ga", 0.3333, 0.1667, 0.1086], ["Ga", 0.5, 0.5, 0.1086], ["Ga", 0.6667, 0.8333, 0.1086], ["Ga", 0.5, 0.0, 0.1086], ["Ga", 0.6667, 0.3333, 0.1086], ["Ga", 0.8333, 0.6667, 0.1086], ["Ga", 0.8333, 0.1667, 0.1086], ["N", 0.1667, 0.6667, 0.122], ["N", 0.3333, 1.0, 0.122], ["N", 0.1667, 0.1667, 0.122], ["N", 0.3333, 0.5, 0.122], ["N", 0.5, 0.8333, 0.122], ["N", 0.5, 0.3333, 0.122], ["N", 0.6667, 0.6667, 0.122], ["N", 0.8333, 1.0, 0.122], ["N", 0.6667, 0.1667, 0.122], ["N", 0.8333, 0.5, 0.122], ["N", 0.0, 0.8333, 0.122], ["N", 1.0, 0.3333, 0.122], ["Ga", 0.1667, 0.6667, 0.1629], ["Ga", 0.3333, 1.0, 0.1629], ["Ga", 0.1667, 0.1667, 0.1629], ["Ga", 0.3333, 0.5, 0.1629], ["Ga", 0.5, 0.8333, 0.1629], ["Ga", 0.5, 0.3333, 0.1629], ["Ga", 0.6667, 0.6667, 0.1629], ["Ga", 0.8333, 1.0, 0.1629], ["Ga", 0.6667, 0.1667, 0.1629], ["Ga", 0.8333, 0.5, 0.1629], ["Ga", 0.0, 0.8333, 0.1629], ["Ga", 1.0, 0.3333, 0.1629], ["N", 0.0, 0.5, 0.1763], ["N", 0.1667, 0.8333, 0.1763], ["N", 0.0, 0.0, 0.1763], ["N", 0.1667, 0.3333, 0.1763], ["N", 0.3333, 0.6667, 0.1763], ["N", 0.3333, 0.1667, 0.1763], ["N", 0.5, 0.5, 0.1763], ["N", 0.6667, 0.8333, 0.1763], ["N", 0.5, 0.0, 0.1763], ["N", 0.6667, 0.3333, 0.1763], ["N", 0.8333, 0.6667, 0.1763], ["N", 0.8333, 0.1667, 0.1763], ["Ga", 0.0, 0.5, 0.2172], ["Ga", 0.1667, 0.8333, 0.2172], ["Ga", 0.0, 0.0, 0.2172], ["Ga", 0.1667, 0.3333, 0.2172], ["Ga", 0.3333, 0.6667, 0.2172], ["Ga", 0.3333, 0.1667, 0.2172], ["Ga", 0.5, 0.5, 0.2172], ["Ga", 0.6667, 0.8333, 0.2172], ["Ga", 0.5, 0.0, 0.2172], ["Ga", 0.6667, 0.3333, 0.2172], ["Ga", 0.8333, 0.6667, 0.2172], ["Ga", 0.8333, 0.1667, 0.2172], ["N", 0.1667, 0.6667, 0.2306], ["N", 0.3333, 1.0, 0.2306], ["N", 0.1667, 0.1667, 0.2306], ["N", 0.3333, 0.5, 0.2306], ["N", 0.5, 0.8333, 0.2306], ["N", 0.5, 0.3333, 0.2306], ["N", 0.6667, 0.6667, 0.2306], ["N", 0.8333, 1.0, 0.2306], ["N", 0.6667, 0.1667, 0.2306], ["N", 0.8333, 0.5, 0.2306], ["N", 0.0, 0.8333, 0.2306], ["N", 1.0, 0.3333, 0.2306], ["H", 0.3333, 1.0, 0.2519], ["H", 0.1667, 0.1667, 0.2519], ["H", 0.3333, 0.5, 0.2519], ["H", 0.5, 0.8333, 0.2519], ["H", 0.6667, 0.6667, 0.2519], ["H", 0.6667, 0.1667, 0.2519], ["H", 0.8333, 0.5, 0.2519], ["H", 0.0, 0.8333, 0.2519], ["H", 1.0, 0.3333, 0.2519], ["Si", 0.4786, 0.2981, 0.7994], ["O", 0.7, 0.3592, 0.7077], ["O", 0.1183, 0.8389, 0.7105], ["Si", 0.7521, 0.3219, 0.8933], ["O", 0.3059, 0.6013, 0.6255], ["O", 0.3996, 0.5322, 0.7805], ["O", 0.6615, 0.6858, 0.7997], ["O", 0.5627, 0.0281, 0.6238], ["O", 0.45, 0.6291, 0.8338], ["Si", 0.586, 0.6543, 0.6878], ["O", 0.5253, 0.7758, 0.8844], ["O", 0.036, 0.7292, 0.8552], ["Si", 0.9383, 0.1336, 0.8009], ["Si", 0.154, 0.4728, 0.7099], ["Si", 0.4328, 0.7526, 0.7229], ["Si", 0.4928, 0.5645, 0.807], ["O", 0.1118, 0.4655, 0.9219], ["O", 0.7048, 0.3097, 0.6236], ["O", 0.704, 0.8147, 0.8476], ["Si", 0.5131, 0.0508, 0.8065], ["Si", 0.9026, 0.2666, 0.7494], ["O", 0.6618, 0.1766, 0.9117], ["Si", 0.3457, 0.1552, 0.6562], ["O", 0.981, 0.9373, 0.8721], ["O", 0.9109, 0.8175, 0.8223], ["O", 0.5928, 0.484, 0.9193], ["O", 0.5943, 0.5278, 0.7032], ["O", 0.5849, 0.0922, 0.7755], ["O", 0.4706, 0.485, 0.6216], ["O", 0.9517, 0.4487, 0.9644], ["O", 0.8292, 0.6155, 0.7315], ["O", 0.3517, 0.9243, 0.8001], ["O", 0.0028, 0.1845, 0.671], ["Si", 0.3281, 0.1901, 0.9156], ["O", 0.5838, 0.008, 0.8298], ["O", 0.2592, 0.2369, 0.6614], ["O", 0.3106, 0.1974, 0.7927], ["O", 0.158, 0.8802, 0.964], ["O", 0.8324, 0.2877, 0.8682], ["Si", 0.8433, 0.7107, 0.6579], ["O", 0.1771, 0.9911, 0.8351], ["O", 0.1635, 0.1006, 0.91], ["O", 0.2476, 0.9935, 0.6656], ["O", 0.5254, 0.5452, 0.9669], ["O", 0.1159, 0.0693, 0.7017], ["O", 0.2061, 0.7738, 0.7551], ["O", 0.1008, 0.6958, 0.8044], ["Si", 0.175, 0.0628, 0.8049], ["O", 0.7168, 0.7374, 0.6671], ["Si", 0.6013, 0.0451, 0.7448], ["Si", 0.5547, 0.4307, 0.8871], ["O", 0.218, 0.35, 0.7056], ["Si", 0.0054, 0.9747, 0.9052], ["O", 0.9834, 0.8369, 0.9198], ["O", 0.7063, 0.8683, 0.9597], ["O", 0.4084, 0.1041, 0.9222], ["O", 0.3656, 0.5089, 0.925], ["O", 0.8439, 0.6897, 0.6247], ["Si", 0.1844, 0.748, 0.7216], ["O", 0.1151, 0.3342, 0.6256], ["O", 0.1758, 0.3496, 0.9638], ["O", 0.8842, 0.0114, 0.916], ["Sr", 0.49, 0.7854, 0.932], ["Si", 0.6849, 0.169, 0.638], ["O", 0.3802, 0.1622, 0.6235], ["O", 0.5328, 0.094, 0.7193], ["Si", 0.7475, 0.5242, 0.706], ["O", 0.0954, 0.5863, 0.7139], ["O", 0.8221, 0.5767, 0.6751], ["Si", 0.9856, 0.1764, 0.6382], ["Sr", 0.8044, 0.5261, 0.7764], ["Si", 0.2033, 0.8352, 0.7853], ["Si", 0.5535, 0.1446, 0.9393], ["O", 0.7654, 0.1248, 0.7365], ["O", 0.8828, 0.6805, 0.9639], ["O", 0.0148, 0.3406, 0.7241], ["O", 0.8407, 0.1424, 0.9606], ["O", 0.685, 0.1679, 0.6713], ["O", 0.1324, 0.9347, 0.7827], ["Sr", 0.3948, 0.4023, 0.7433], ["Si", 0.9237, 0.3662, 0.8398], ["O", 0.8379, 0.1692, 0.6267], ["O", 0.3638, 0.286, 0.944], ["O", 0.8707, 0.3661, 0.767], ["O", 0.3381, 0.8061, 0.7067], ["O", 0.2928, 0.6291, 0.9619], ["O", 0.5187, 0.0041, 0.9572], ["Si", 0.5518, 0.6911, 0.8606], ["O", 0.5559, 0.3621, 0.7705], ["O", 0.448, 0.5938, 0.6679], ["O", 0.0798, 0.5046, 0.8465], ["O", 0.5175, 0.1957, 0.8165], ["Si", 0.7688, 0.8242, 0.8166], ["O", 0.6573, 0.3734, 0.8777], ["Si", 0.1485, 0.4921, 0.6407], ["O", 0.04, 0.5241, 0.6251], ["Si", 0.9963, 0.5047, 0.9332], ["O", 0.072, 0.6713, 0.9309], ["O", 0.4817, 0.2195, 0.6761], ["O", 0.8749, 0.4755, 0.8265], ["Si", 0.0228, 0.7714, 0.9459], ["O", 0.806, 0.9738, 0.8032], ["O", 0.8636, 0.441, 0.9127], ["Si", 0.0343, 0.6152, 0.8334], ["Si", 0.1141, 0.9353, 0.6866], ["O", 0.6092, 0.2745, 0.9605], ["O", 0.9826, 0.8525, 0.6663], ["O", 0.516, 0.8736, 0.7463], ["Si", 0.2291, 0.4817, 0.944], ["O", 0.5779, 0.5651, 0.8705], ["O", 0.152, 0.4844, 0.6732], ["O", 0.5006, 0.4281, 0.8193], ["O", 0.5747, 0.7619, 0.6217], ["Si", 0.1492, 0.2138, 0.6865], ["Si", 0.0277, 0.8696, 0.8471], ["Si", 0.8546, 0.0106, 0.9505], ["O", 0.918, 0.2359, 0.8235], ["Si", 0.5998, 0.2082, 0.6946], ["O", 0.5684, 0.7583, 0.7082], ["Si", 0.4646, 0.6147, 0.6351], ["Si", 0.4652, 0.4543, 0.9397], ["O", 0.0677, 0.1179, 0.8114], ["Sr", 0.7065, 0.0192, 0.8676], ["O", 0.317, 0.5821, 0.7256], ["O", 0.986, 0.0069, 0.964], ["O", 0.9709, 0.1951, 0.7701], ["O", 0.9995, 0.0569, 0.6228], ["O", 0.3967, 0.2954, 0.8889]]}, "definitions": "The barrier for holes is the channel's valence edge less the insulator's, and that for electrons is the insulator's conduction edge less the channel's. By our own rule, the glass's valence edge passes over one filled level for every 20 anions, which in oxides usually puts it 0.2 to 0.7 eV under the highest, and with nitrogen can put it further. Its conduction edge passes over up to as many empty levels that are spread over fewer than ten atoms.", "run_times": ["r²SCAN and HSE06 on the channel's crystal (4 atoms): 11 s on 16 vCPUs (Intel Xeon).", "melt, quench and vibrations of the glass with PET-MAD, 6 runs (116 atoms): 1,965 to 3,151 s each on 4 vCPUs (AMD EPYC).", "r²SCAN relaxation of the glass in the DFT code, 6 runs (116 atoms): 172 to 852 s each on 16 vCPUs (AMD EPYC, Intel Xeon).", "levels of the glass in the DFT code, once with HSE06 and twice with dielectric-dependent PBE0, 6 runs (116 atoms): 213 to 547 s each on 16 vCPUs (AMD EPYC, Intel Xeon).", "melt and quench of the insulator on the channel with PET-MAD, 10 runs (296 atoms): 1,206 to 2,821 s each on 16 vCPUs (AMD EPYC).", "r²SCAN relaxation of the stack in the DFT code, 10 runs (386 atoms): 437 to 824 s each on 16 vCPUs (AMD EPYC, Intel Xeon)."]}